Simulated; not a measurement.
{"formula": "YAg2F6", "space_group": "Immm", "property": "magnetic ordering temperature, exchange couplings and magnons", "method": {"name": "r²SCAN linear response, with a classical Monte Carlo", "program": "The DFT code and UppASD 6.0.2"}, "notes": ["These values belong to the calculated collinear order, which may well not be the real one, and another order would have others.", "The spins are turned slightly, with all the electrons free to relax, and the energy is mapped on E = −Σ J e·e over pairs of unit vectors, so a positive J favours parallel spins.", "The Curie–Weiss temperature is much rougher than an ordering temperature, and can have the wrong sign where couplings compete.", "A coupling's neighbours are the number of such pairs that an atom of its first site has, on average.", "The remaining notes are on the crystal's structure and ground state.", "Without a U, r²SCAN can turn an insulating oxide or halide with moments into a metal.", "r²SCAN can give a metal moments that are too large, or that the real one lacks, and can choose the wrong order."], "caution": "Some of these results are doubtful; see the notes after them.", "values": {"curie_temperature_K": null, "mean_field_temperature_K": 152, "curie_weiss_temperature_K": 152, "model_keeps_the_order": true, "magnon_bandwidth_meV": 361, "spin_wave_stiffness_meV_Å2": 35, "exchange_stiffness_pJ_per_m": 0.11, "mean_spins_with_what_they_induce_μB": {"Ag": 0.5}, "chief_couplings": [{"pair": "Ag–Ag", "distance_Å": 3.74, "neighbours": 2, "J_meV": 22.2}, {"pair": "Ag–Ag", "distance_Å": 3.85, "neighbours": 4, "J_meV": 0.22}, {"pair": "Ag–Ag", "distance_Å": 4.12, "neighbours": 1, "J_meV": -0.04}, {"pair": "Ag–Ag", "distance_Å": 7.47, "neighbours": 2, "J_meV": -2.9}]}, "structure": {"cell": {"a": 3.736, "b": 5.462, "c": 12.158}, "sites": [["Ag", "4i", 0, 0, 0.3307], ["Y", "2a", 0, 0, 0], ["F", "4h", 0, 0.2712, 0.5], ["F", "8l", 0, 0.2491, 0.1539]], "relaxed_in": "r²SCAN", "starting_structure": "a calculated one from the Alexandria database"}, "ground_state": {"method": "r²SCAN", "program": "dft", "energy_above_hull_meV_per_atom": 47, "magnetic_order": "ferromagnetic", "kind_of_order_is_decided_in_this_method": false}, "notes_on_the_results": {"notes": ["An oxide or a halide without a gap is often a false metal, whose couplings can be far from the real crystal's.", "In this calculation it is a metal. Divalent silver is like divalent copper, for which KCuF₃ came out over four times too warm, and it has hardly been tested here.", "All of one atom's couplings add up to: Ag +39.2 meV. The model fades them out between 12 and 24 Å, and each sum is of the faded ones, though the chief couplings are given whole.", "In the model this order is stable against every small turn, so no spiral, canting or other order lies lower.", "In a classical Monte Carlo (UppASD) it orders at 19 K, against 152 K in mean field. Its couplings of over a twentieth of the strongest join the spins only into chains. The Monte Carlo's figure then rests on what little holds the order together, and on the shape of the sample that was simulated, so it isn't given as a value. Whether and where the real crystal orders would also depend on quantum fluctuations and on the anisotropy, which is left out.", "The magnons are from linear spin-wave theory without anisotropy. Their stiffness is the geometric mean of three principal values that run from 5.4 to 580 meV Å². The higher magnons would be broadened by the electrons' spin flips. The model holds these small moments at a fixed size, so its magnons may be far off.", "The response is on a k-mesh of 972 points, with a smearing of 0.1 eV.", "A metal's distant couplings converge slowly. In our test on 142 metals of up to 16 atoms, by the force theorem, a k-mesh 1.5 times as fine, with the couplings faded out by 36 Å, changed the mean-field temperature by a median 1%. It changed those stiffnesses and magnon speeds that we would give as values by a median 3%, and one in ten by over 14%, and it reversed the order's stability against small turns in 9 of the metals.", "The remaining notes are on the crystal's structure and ground state.", "The magnetic order is undecided, since the lowest states are too close to rank with confidence."]}, "run_times": {"this_property": ["r²SCAN single point (9 atoms, 135 k-points, spin-polarised, light settings): 8 s on 4 vCPUs (AMD EPYC).", "r²SCAN single point with exchange couplings (9 atoms, 972 k-points, spin-polarised): 9.7 min on 8 vCPUs (Intel Xeon).", "UppASD, classical Heisenberg Monte Carlo temperature scan with the model's ground state and spin waves (2 spins and 942 couplings per cell, supercells of some thousands of spins): 2.7 min on 2 vCPUs (AMD EPYC).", "Together these used 83 vCPU-minutes."]}}